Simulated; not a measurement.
{"formula": "BaSeS2", "space_group": "P-42_1m", "property": "Seebeck coefficient against doping and temperature", "of": {"carriers": "electrons"}, "method": {"name": "Boltzmann equation at a constant relaxation time, on r²SCAN's bands with spin–orbit coupling and without rVV10", "program": "The DFT code and BoltzTraP2 26.3.1", "known_error": "In our only tests with gaps over 1 eV in r²SCAN, on three oxides and TiCoSb, whose gaps reach 2.2 eV, it fell short of all 14 measured coefficients, typically by a third."}, "notes": ["BoltzTraP2 interpolated the bands from 101 k-points that symmetry leaves distinct, and misses further points near the edges by about 1 meV.", "Each mass is that of one parabolic band with as many electrons and the same conductivity or Seebeck coefficient.", "The values without an axis are for grains of all orientations side by side.", "While one sign of carrier conducts, the coefficient depends on how the relaxation time changes with energy, and not on its length. The second set of values has scattering in proportion to the density of states, which in doped crystals missed measurements by more, nearly always falling short, and sometimes had the wrong sign.", "Doping only moves the Fermi level in the static crystal's bands, which is crude at 10²¹ per cm³. Phonon drag and polarons are left out, and whether the crystal can be so doped or so heated isn't calculated.", "The remaining notes are on the crystal's structure and ground state.", "The gap in r²SCAN+rVV10 is typically 20 to 30% too narrow, by our tests."], "caution": "Some of these results are doubtful; see the notes after them.", "structure": {"cell": {"a": 7.051, "c": 4.088}, "sites": [["Ba", "2a", 0, 0, 0], ["Se", "2c", 0, 0.5, 0.1783], ["S", "4e", 0.1855, 0.6855, 0.4838]], "relaxed_in": "r²SCAN+rVV10", "starting_structure": "a calculated one from the Open Quantum Materials Database"}, "values": {"net_doping_per_cm3": [1e+18, 1e+19, 1e+20, 1e+21], "seebeck_coefficient_microvolt_per_K": {"300 K": [-462, -268, -108, -60], "600 K": [-577, -381, -204, -104], "900 K": [-663, -466, -279, -138]}, "seebeck_coefficient_with_scattering_by_density_of_states_microvolt_per_K": {"300 K": [-403, -212, -58, -6], "600 K": [-495, -299, -118, -25], "900 K": [-559, -362, -174, -52]}, "seebeck_coefficient_by_axis_microvolt_per_K": {"a": {"300 K": [-459, -266, -104, -54], "600 K": [-569, -373, -194, -94], "900 K": [-648, -451, -264, -123]}, "c": {"300 K": [-476, -283, -125, -75], "600 K": [-611, -415, -238, -130], "900 K": [-708, -511, -323, -169]}}, "conductivity_over_relaxation_time_1e18_per_ohm_m_s": {"300 K": [0.036, 0.36, 3.2, 23], "600 K": [0.031, 0.31, 2.9, 23], "900 K": [0.027, 0.27, 2.6, 22]}, "conductivity_over_relaxation_time_by_axis_1e18_per_ohm_m_s": {"a": {"300 K": [0.045, 0.45, 3.9, 25], "600 K": [0.037, 0.37, 3.4, 24], "900 K": [0.031, 0.31, 2.9, 22]}, "c": {"300 K": [0.018, 0.18, 1.8, 20], "600 K": [0.018, 0.18, 1.8, 20], "900 K": [0.019, 0.19, 1.9, 21]}}, "undoped_seebeck_coefficient_microvolt_per_K": {"900 K": -385}, "undoped_seebeck_coefficient_with_scattering_by_density_of_states_microvolt_per_K": {"900 K": -772}, "undoped_seebeck_coefficient_by_axis_microvolt_per_K": {"a": {"900 K": -398}, "c": {"900 K": -345}}, "undoped_conductivity_over_relaxation_time_1e18_per_ohm_m_s": {"900 K": 0.00042}, "undoped_conductivity_over_relaxation_time_by_axis_1e18_per_ohm_m_s": {"a": {"900 K": 0.00047}, "c": {"900 K": 0.00031}}, "undoped_carriers_of_each_sign_per_cm3": {"900 K": 1.1e+16}, "fermi_level_above_the_conduction_band_bottom_eV": {"300 K": [-0.08, -0.01, 0.08, 0.29], "600 K": [-0.21, -0.09, 0.05, 0.27], "900 K": [-0.38, -0.2, -0.01, 0.24]}, "conductivity_mass_in_electron_masses": {"300 K": [0.78, 0.79, 0.88, 1.2], "600 K": [0.91, 0.92, 0.98, 1.2], "900 K": [1.0, 1.1, 1.1, 1.3]}, "seebeck_mass_in_electron_masses": {"300 K": [0.78, 0.79, 0.85, 2.0], "600 K": [0.96, 0.97, 1.1, 1.9], "900 K": [1.2, 1.2, 1.3, 1.8]}, "highest_power_factor_over_relaxation_time_1e10_W_per_m_K2_s": {"300 K": 8.4, "600 K": 25, "900 K": 42}, "doping_at_that_power_factor_per_cm3": {"300 K": 1e+21, "600 K": 1e+21, "900 K": 1e+21}, "seebeck_coefficient_at_that_power_factor_microvolt_per_K": {"300 K": -60, "600 K": -104, "900 K": -138}, "with_a_coefficient_of_at_least_100_microvolt_per_K": {"highest_power_factor_over_relaxation_time_1e10_W_per_m_K2_s": {"300 K": 3.8}, "doping_at_that_power_factor_per_cm3": {"300 K": 7e+19}, "seebeck_coefficient_at_that_power_factor_microvolt_per_K": {"300 K": -127}}, "gap_of_these_bands_eV": 1.58}, "ground_state": {"method": "r²SCAN+rVV10", "program": "dft", "energy_above_hull_meV_per_atom": 0, "magnetic_order": "none"}, "notes_on_the_results": {"notes": ["The bands have a gap of 1.58 eV, against a gap of 1.59 eV without spin–orbit coupling.", "Within 0.3 eV of their bottom, the conduction bands have minima at Γ (one valley) and at Γ (one valley, 0.28 eV higher).", "The undoped values hang on the gap, and the coefficient above all on the assumption that electrons and holes have the same relaxation time. At 900 K they hold only for a perfect crystal, since a real one's defects can outnumber so few carriers. At 900 K the coefficient can be tens of μV/K off, since the sums count no state over 18 kT from the Fermi level. At 300 and 600 K the gap is too wide for the sums to give them.", "The highest power factor is sought among the dopings of 10¹⁷ to 10²¹ per cm³ that give the coefficient the carriers' own sign, and leave the Fermi level within 0.5 eV of the gap. At 300, 600 and 900 K it is still rising at one of those limits. At 300 K its coefficient is under 100 μV/K in size, so the carriers' own conduction of heat would leave a poor thermoelectric."]}, "run_times": {"this_property": ["r²SCAN single point, 2 runs (8 atoms): 6 s (48 k-points) and 11 s (180 k-points) on 4 vCPUs (AMD EPYC).", "r²SCAN single point with band energies, 2 runs (8 atoms, 48 k-points): 8 s (bands at 3 k-points) and 14 s (bands at 54 k-points) on 4 vCPUs (AMD EPYC).", "r²SCAN+SOC single point with band energies, 3 runs (8 atoms, 48 k-points): from 14 s (bands at 30 k-points) to 34 s (bands at 68 k-points) on 16 vCPUs (Intel Xeon), summing to 66 s.", "BoltzTraP2, band interpolation and Boltzmann transport (8 atoms, 16 bands, 101 irreducible k-points): 5 s on 4 vCPUs (AMD EPYC).", "BoltzTraP2, band interpolation and search for valleys (8 atoms, 16 bands, 101 irreducible k-points): 2 s on 4 vCPUs (AMD EPYC).", "Together these used 21 vCPU-minutes."]}}